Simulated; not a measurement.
{"formula": "FrCeCuTe3", "space_group": "Cmcm", "property": "electric field gradients and quadrupole couplings", "method": {"name": "r²SCAN+rVV10", "program": "dft", "known_error": "In our tests on 74 crystals, 83 quadrupole couplings of various elements lay typically 10% from the measured ones, and within 25% four times in five, though small ones can be far off."}, "notes": ["The gradients are for atoms at rest. Vzz is the tensor's principal value of largest size. A coupling is the size of eQVzz/h, for the isotope's tabulated quadrupole moment Q (Stone, IAEA, INDC(NDS)-0833, 2021). A site's number counts its element's sites in the structure's order.", "Spin–orbit coupling is left out, which can move the gradients at and beside Ce and Te. In our tests it moved some heavy elements' by next to nothing, and Bi's in Bi₂Se₃ by over half.", "We haven't compared a gradient at Fr with measurement, so the known error doesn't cover it.", "The remaining notes are on the crystal's structure and ground state.", "Nearly all the compounds of Fr from which the hull is built are copies of like elements' compounds, so a missing competing phase is likelier than usual.", "r²SCAN leaves the 4f electron of trivalent Ce at the Fermi level, which can make an insulator a metal. A partly filled 4f shell has several states in r²SCAN, and a calculation can end in one that is up to 0.1 eV per atom above the lowest.", "r²SCAN+rVV10 puts Cu's and Ag's filled d levels too high, so such a compound's gap is typically 0.6 to 1.1 eV too narrow, and can close.", "With spin–orbit coupling a gap in r²SCAN+rVV10 is usually too narrow, so it needn't be nearer the real one than the gap without."], "caution": "The crystal's structure or ground state is in some doubt; see the notes after the results.", "structure": {"cell": {"a": 4.384, "b": 17.039, "c": 11.506}, "sites": [["Fr", "4c", 0, 0.2591, 0.25], ["Ce", "4a", 0, 0, 0], ["Cu", "4c", 0, 0.5339, 0.25], ["Te", "4c", 0, 0.9443, 0.25], ["Te", "8f", 0, 0.3801, 0.5622]], "relaxed_in": "r²SCAN+rVV10", "starting_structure": "a guess, made by putting other elements into another crystal's structure, with its cell estimated from like compounds, by learned potentials and a fit to DFT's volumes"}, "values": {"sites": {"Fr": {"Vzz_1e21_V_per_m2": 11.6, "asymmetry": 0.76}, "Ce": {"Vzz_1e21_V_per_m2": null}, "Cu": {"Vzz_1e21_V_per_m2": -0.32, "asymmetry": 0.33, "Vzz_axis": "along a", "isotope": "63Cu", "quadrupole_coupling_size_MHz": 1.71, "highest_NQR_line_MHz": 0.869}, "Te1": {"Vzz_1e21_V_per_m2": 14.1, "asymmetry": 0.72}, "Te2": {"Vzz_1e21_V_per_m2": 13.3, "asymmetry": 0.05}}}, "ground_state": {"method": "r²SCAN+rVV10", "program": "dft", "energy_above_hull_meV_per_atom": 0, "magnetic_order": "none"}, "notes_on_the_results": {"notes": ["In 10²¹ V/m², Vzz comes out as +1.74 (asymmetry 0.44) at Ce. That isn't given as a value, since the f shell may be partly filled, and this calculation can't be relied on for which of its orbitals are filled.", "By Löwdin's projections, Cu's d orbitals hold 9.78 electrons, and dxy + dx²−y² − (dxz + dyz)/2 − dz² is −0.02, with z along the axis of Vzz. These counts move charge from anions to cations, so they compare only between sites with like neighbours, and to about 0.03 electron. A positive imbalance makes Vzz more positive, but uneven p orbitals, which aren't counted, often outweigh it.", "The remaining notes are on the crystal's structure and ground state.", "Its Ce comes out tetravalent, with no moment, which is doubtful in a compound without N, O, F or Cl: in our tests Ce was trivalent in all 30 such compounds that had a gap and a measured structure, though most of their formulas ask for that. So the real crystal, if it exists, may have moments on Ce, and then a narrower gap or none, whatever the method's usual error."]}, "run_times": {"this_property": ["r²SCAN+rVV10 single point with electric field gradients (12 atoms, 120 k-points): 2.2 min on 4 vCPUs (Intel Xeon).", "r²SCAN+rVV10 single point (12 atoms, 120 k-points): 3.0 min on 4 vCPUs (Intel Xeon).", "Together these used 21 vCPU-minutes."]}}